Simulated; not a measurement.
{"formula": "Pr6N3S4Br", "space_group": "Pnma", "property": "surface energy and band edges", "of": {"face": "(1 0 1)", "termination": "S (out of PrNS), with Pr at 1.25 Å, Pr at 2.26 Å, S at 2.61 Å, N at 2.73 Å, Pr2NS2 at 3.45 Å, S at 3.64 Å, Pr at 3.74 Å, PrN (out of PrNS) at 4.05 Å and Pr at 4.76 Å beneath it as cut"}, "method": {"name": "r²SCAN on a slab, with HSE06 for the band edges that are marked so", "program": "our DFT code", "known_error": "In our tests on ten faces, ionisation energies were on average 0.4 eV off in HSE06 and 0.8 in r²SCAN, and up to 1.1 and 1.7 too low (MgO), and seven faces' affinities 0.3 and 0.4 eV off on average, and up to 0.9 and 1.2; the surface energy is untested."}, "notes": ["The band edges are the crystal's own, and leave out the face's states in the gap.", "The cut isn't flat, but goes round some atoms.", "The cut breaks 18.1 Pr–S (2.94 to 3.32 Å) and 1.6 Pr–Br (3.53 Å) bonds per nm², for the two new faces together.", "The band edges leave out the 4f levels of Pr, which may really lie in the gap and set the ionisation energy or the affinity.", "The slab is bare and stoichiometric. A learned potential (PET-OMat) chose its cut and starting positions, from which r²SCAN relaxed it, with its middle held. A reconstruction may have been missed.", "The remaining notes are on the crystal's structure and ground state.", "Pr is calculated as trivalent, with its 4f electrons held in the core, so their moment and levels are left out. Its PAW file is pslibrary's, regenerated with an added f projector that was set by agreement with VASP.", "The gap in r²SCAN is typically 20 to 30% too narrow, by our tests."], "caution": "Some of these results are doubtful; see the notes after them.", "values": {"surface_energy_J_per_m2": 0.83, "ionisation_energy_eV": 5.0, "electron_affinity_eV": 3.48, "ionisation_energy_hse06_eV": 5.41, "electron_affinity_hse06_eV": 3.32, "gap_at_face_eV": 1.25, "filled_surface_states_above_valence_top_eV": 0.26, "tensile_surface_stress_averaged_over_directions_N_per_m": -0.2, "outer_atoms_move_out_from_slab_middle_A": {"S": -0.12}}, "structure": {"cell": {"a": 11.599, "b": 4.066, "c": 27.593}, "sites": [["Pr", "4c", 0.0581, 0.25, 0.078], ["Pr", "4c", 0.0615, 0.25, 0.8072], ["Pr", "4c", 0.0994, 0.25, 0.5356], ["Pr", "4c", 0.1251, 0.25, 0.2835], ["Pr", "4c", 0.2549, 0.25, 0.6711], ["Pr", "4c", 0.2515, 0.25, 0.9359], ["N", "4c", 0.3867, 0.25, 0.7379], ["N", "4c", 0.4014, 0.25, 0.9861], ["N", "4c", 0.4381, 0.25, 0.6254], ["S", "4c", 0.2935, 0.25, 0.1023], ["S", "4c", 0.3095, 0.25, 0.3622], ["S", "4c", 0.357, 0.25, 0.4942], ["S", "4c", 0.3646, 0.25, 0.2355], ["Br", "4c", 0.4613, 0.25, 0.8627]], "relaxed_in": "r²SCAN", "starting_structure": "a measured one from the Crystallography Open Database", "slab": {"atoms": 112, "thickness_A": 21.4, "surface_cell": {"a": 4.07, "b": 29.93, "gamma": 90.0}}}, "ground_state": {"method": "r²SCAN", "program": "our DFT code", "energy_above_hull_meV_per_atom": 0, "magnetic_order_without_4f_moments": "none"}, "notes_on_the_results": {"notes": ["The gap at the face isn't converged with thickness: a thinner slab's is at most 0.70 eV.", "The surface stress isn't converged with thickness: a thinner slab gives 0.3 N/m.", "Another cut of this face gives 0.97 J/m²."]}, "run_times": {"this_property": ["The learned potential PET-OMat, first guess at the structure, which DFT may not use (56 atoms): 11 s on 4 vCPUs (AMD EPYC).", "The learned potential PET-OMat, screening and relaxations of candidate slabs, 4 runs: from 1.7 min (at most 128 atoms, 1 face) to 11 min (at most 200 atoms, 6 faces) on 16 vCPUs, summing to 28 min.", "Our DFT code, r²SCAN relaxation in a fixed cell, 11 runs (cell with vacuum): from 27 s (56 atoms, 4 k-points, 7 steps) to 5.0 min (112 atoms, 18 k-points, 8 steps) on 16 vCPUs (AMD EPYC), summing to 26 min.", "Our DFT code, r²SCAN single point, 17 runs: from 15 s (56 atoms, 5 k-points, cell with vacuum) to 7.5 min (168 atoms, 28 k-points, cell with vacuum) on 16 vCPUs, summing to 36 min.", "Our DFT code, r²SCAN single point with band energies, 5 runs: from 9 s (56 atoms, 10 k-points, bands at 1 k-point) to 20 min (168 atoms, 28 k-points, bands at 15 k-points, cell with vacuum) on 16 vCPUs, summing to 31 min.", "Our DFT code, HSE06 single point with band energies (56 atoms, 6 k-points, bands at 2 k-points): 49 min on 32 vCPUs (Intel Xeon).", "Our DFT code, HSE06 single point, 3 runs (cell with vacuum): from 27 min (56 atoms, 4 k-points) to 6.1 h (112 atoms, 5 k-points) on 32 vCPUs, summing to 9.6 h.", "Our DFT code, HSE06 single point (56 atoms, 5 k-points, cell with vacuum): 42 min on 16 vCPUs (AMD EPYC).", "Together these used 378 vCPU-hours.", "These runs were for 4 cuts of its faces together."]}}